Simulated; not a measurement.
{"formula": "FeF3", "space_group": "R-3c", "property": "lattice thermal conductivity", "of": {"temperature_K": 300}, "method": {"name": "the phonons' Boltzmann equation with three-phonon, four-phonon and isotope scattering but none by spins, and wave-like tunnelling between branches, on forces from r²SCAN+U", "program": "The DFT code, phono3py 4.13 and FourPhonon 1.3, with our own scripts for the force constants", "known_error": "In our test of r²SCAN near 300 K on 44 crystals that are bonded in three dimensions, it lay typically 13% above single crystals' measured values and 50% above polycrystals', and one in ten was off by a factor of 2. None of those was a metal or a magnet, or held hydrogen."}, "notes": ["The conductivity is a mean over directions, for the perfect lattice as it is at 0 K, whether or not that survives to this temperature.", "The force constants were fitted to the forces in 108 randomly displaced supercells, with Born charges found by perturbation theory with PBEsol+U, on the crystal as relaxed in that, with a U of 3.5 eV on Fe.", "The forces are those of the antiferromagnetic state that was calculated, at 0 K. Heat that the spins carry is left out, and so is their scattering of phonons. That scattering would lower the lattice's part, above all where the spins are disordered. In our test at 300 K, MnF₂, MnO and MnTe, and NiO and Fe₂O₃ with a U, came out at 0.7 to 1.4 times their measured conductivities, but Cr₂O₃ at 3.4 times.", "The strongest bonds set the cubic forces' share, which says little of a loosely held atom.", "The carriers' medians are weighted by the heat that each mode carries, and that of the free path needn't be the product of the other two. These medians follow whichever modes still carry the heat, so more scattering can raise them.", "Branches are counted from the lowest at each wavevector.", "The phonons' mesh has 1,089 wavevectors, and a listed mode's share of the heat is that of all its equivalent wavevectors together. The modes nearest Γ also stand for the longer waves that the mesh misses, so their shares, and those of the lowest frequencies, depend on the mesh.", "Tunnelling between branches is in the conductivity, and is left out of the shares of the heat and of the medians.", "The grains' walls are taken to scatter every phonon. The values by axis within one grain have the bulk crystal's tunnelling.", "The heat capacity and the diffusivity too are the vibrations' alone.", "Wavevectors q are in the reciprocal axes of the conventional cell.", "The remaining notes are on the crystal's structure and ground state.", "In our tests on five chlorides and bromides, the gap in r²SCAN with a U was up to 1.5 eV too narrow. We have tested no fluoride, whose gap may be several eV too narrow.", "r²SCAN+U can choose the wrong magnetic order, or give one to a crystal that really has none."], "structure": {"cell": {"a": 5.142, "c": 13.426}, "sites": [["Fe", "6b", 0, 0, 0], ["F", "18e", 0.3973, 0, 0.25]], "relaxed_in": "r²SCAN+U (U = 2.5 eV on Fe)", "starting_structure": "a measured one from the Crystallography Open Database"}, "values": {"conductivity_W_per_m_K": 6.5, "conductivity_by_axis_W_per_m_K": {"a": 5.6, "b": 5.6, "c": 8.3}, "isotopically_pure_conductivity_W_per_m_K": 6.5, "conductivity_in_100_nm_grains_W_per_m_K": 5.4, "conductivity_by_axis_within_one_100_nm_grain_W_per_m_K": {"a": 4.8, "b": 4.8, "c": 6.6}, "frequency_below_which_heat_is_carried_in_100_nm_grains_cm-1": {"50%": 94, "90%": 326}, "percent_of_heat_by_the_lowest_three_branches_in_100_nm_grains": 65, "lattice_thermal_diffusivity_mm2_per_s": 2.4, "isochoric_heat_capacity_MJ_per_m3_K": 2.68, "heat_carriers": {"median_free_path_nm": 11, "median_speed_km_per_s": 3.0, "median_lifetime_ps": 3.9, "percent_of_heat_capacity_that_carries_half_the_heat": 3.8}, "frequency_below_which_heat_is_carried_cm-1": {"50%": 83, "90%": 300}, "percent_of_heat_by_frequency_cm-1": {"0 to 50": 25, "50 to 100": 37, "100 to 150": 13, "150 to 200": 6, "200 to 250": 5, "250 to 300": 3, "300 to 350": 4, "350 to 400": 4, "over 400": 2}, "percent_of_heat_by_branch": {"1": 30, "2": 26, "3": 14, "4": 2, "5": 2, "6": 2, "7 to 24": 23}, "modes_that_carry_the_most_heat": [{"branch": 2, "at": "q = (1/11, 0, 0)", "equivalent_wavevectors": 6, "frequency_cm-1": 24, "speed_km_per_s": 4.0, "lifetime_ps": 38, "percent_of_heat": 3.6}, {"branch": 2, "at": "q = (0, 1/11, 1/3)", "equivalent_wavevectors": 6, "frequency_cm-1": 33, "speed_km_per_s": 3.8, "lifetime_ps": 31, "percent_of_heat": 2.8}, {"branch": 1, "at": "q = (1/11, 0, 0)", "equivalent_wavevectors": 6, "frequency_cm-1": 20, "speed_km_per_s": 3.8, "lifetime_ps": 30, "percent_of_heat": 2.5}, {"branch": 3, "at": "q = (1/11, 0, 0)", "equivalent_wavevectors": 6, "frequency_cm-1": 32, "speed_km_per_s": 5.4, "lifetime_ps": 12, "percent_of_heat": 2.1}, {"branch": 2, "at": "q = (1/11, 1/11, 1/3)", "equivalent_wavevectors": 12, "frequency_cm-1": 46, "speed_km_per_s": 4.2, "lifetime_ps": 11, "percent_of_heat": 1.9}, {"branch": 3, "at": "q = (0, 0, 1/3)", "equivalent_wavevectors": 2, "frequency_cm-1": 43, "speed_km_per_s": 5.1, "lifetime_ps": 22, "percent_of_heat": 1.6}, {"branch": 1, "at": "q = (1/11, 1/11, 1/3)", "equivalent_wavevectors": 12, "frequency_cm-1": 37, "speed_km_per_s": 3.2, "lifetime_ps": 16, "percent_of_heat": 1.5}, {"branch": 1, "at": "q = (1/11, 0, 1/3)", "equivalent_wavevectors": 6, "frequency_cm-1": 25, "speed_km_per_s": 2.4, "lifetime_ps": 31, "percent_of_heat": 1.1}], "heat_capacity_weighted_anharmonic_linewidth_percent_of_frequency": 2.7, "cubic_forces_at_classical_thermal_displacements_percent_of_harmonic": 20, "four_phonon_percent_of_heat_carrying_phonons_scattering": 11, "tunnelling_percent_of_conductivity": 7}, "ground_state": {"method": "r²SCAN+U", "program": "dft", "energy_above_hull_meV_per_atom": 0, "magnetic_order": "antiferromagnetic"}, "notes_on_the_results": {"notes": ["The conductivity would be 12% higher without four-phonon scattering, and 2% lower in the relaxation-time approximation.", "Our own correction for the longest sound waves, which phono3py's mesh samples poorly, gives 7% of the conductivity.", "Tunnelling isn't calculated again for the mean values without four-phonon scattering, with one isotope of each element and in grains, but is held at 0.48 W/(m K).", "By the fitted force constants, the lowest optical mode at Γ is 110 cm⁻¹, with 100% of its kinetic energy on F; and the lowest mode of the waves that double the cell, at q = (0, 1/2, 1), is 71 cm⁻¹, moving the atoms mostly perpendicular to c, with 56% of its kinetic energy on Fe and 44% on F.", "A separate calculation of its harmonic spectrum, by frozen waves, found no imaginary mode at its own wavevectors."]}, "run_times": {"this_property": ["Drawing of randomly displaced supercells: 1 s on 4 vCPUs (AMD EPYC).", "r²SCAN+U single point, 78 runs (spin-polarised): from 7 s (24 atoms, 24 k-points) to 21 s (40 atoms, 16 k-points) on 16 vCPUs, summing to 16 min.", "r²SCAN+U single point, 34 runs (spin-polarised): from 9 s (24 atoms, 9 k-points) to 27 s (40 atoms, 6 k-points) on 4 vCPUs (AMD EPYC), summing to 10 min.", "PBEsol+U single point, 2 runs (8 atoms, spin-polarised): 6 s (108 k-points) and 7 s (7×7×7 k-mesh) on 4 vCPUs (AMD EPYC).", "PBEsol+U relaxation (8 atoms, 108 k-points, spin-polarised, 8 steps): 9 s on 4 vCPUs (AMD EPYC).", "PBEsol+U single point with band energies, 2 runs (8 atoms, 7×7×7 k-mesh, spin-polarised): 7 s (bands at 7 k-points) and 14 s (bands at 91 k-points) on 4 vCPUs (AMD EPYC).", "PBEsol+U DFPT permittivity and Born charges with their ground state (8 atoms, 108 k-points, spin-polarised): 38 s on 16 vCPUs (AMD EPYC).", "phono3py and FourPhonon, phonon Boltzmann transport with three-phonon scattering and randomly sampled four-phonon processes, after a fit of force constants to given forces (8 atoms, 1,089 three-phonon q-points): 2.7 min on 16 vCPUs (AMD EPYC).", "Together these used 6.0 vCPU-hours."]}}